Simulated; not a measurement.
{"formula": "GaP", "crystal": "GaP", "space_group": "F-43m", "property": "how much a point defect lowers the lattice thermal conductivity", "of": {"defect": "As between the atoms", "charge": -1, "unpaired_electrons": 0, "masses_amu": {"As": 74.9}, "1e20_per_cm3_as_percent_of_the_atoms": 0.2}, "series": ["Defects between the atoms in GaP, at a charge of −1, as scatterers of heat", "As between the atoms in GaP, at each charge, as a scatterer of heat", "As between the atoms in different crystals, at a charge of −1, as a scatterer of heat"], "method": {"programs": "VASP 6.6.1 for the forces, phono3py 4.13 for three-phonon scattering and the Boltzmann equation, FourPhonon 1.3 for four-phonon scattering, and our own scripts for the sum over the three lowest branches, isotope scattering (by Tamura's formula), relaxations, force constants and T-matrix", "steps": ["The defect's spin and starting structure were taken from a separate search of ours in VASP, among several structures. By that search's energies in r²SCAN, set against HSE06's band edges, this is its stable charge for Fermi levels from 1.38 to 2.26 eV above the valence-band top, in a gap of 2.26 eV.", "It was relaxed in r²SCAN in supercells of 64 and 216 sites, and from r²SCAN's structure in HSE06 and in PBEsol in 64, each at that method's own lattice constants, in a uniform background charge. Since one k-point can distort a defect in the small supercell, r²SCAN relaxed it there with 4 symmetric ones, and the force that one alone then leaves was taken out of the other two methods' relaxations. Its distances and stretching constants are given for the large supercell in r²SCAN, and for the small one in the other two.", "In each of those, force constants were calculated for the guest and its first neighbours, and for any far-moved or spin-bearing atoms and their neighbours, by moves of ±0.02 Å, with symmetry used for equivalent atoms. In r²SCAN's small supercell that was done for the nearest 21 atoms, out to about the second neighbours, and every method takes the outer ones' part from there. HSE06 and PBEsol take the change from the small supercell to the large one from r²SCAN. Further out, to about 11 Å, the change in the force constants comes from the defect's strain and the pure crystal's third-order constants.", "Each phonon's rate of scattering is the T-matrix's, which holds to all orders for one defect in an endless crystal (after Mingo and others, 2010). It's averaged over the defect's orientations, multiplied by the concentration, and added to the phonon's other rates. A rate that is given for a frequency is a weighted mean over the phonons within about 12% of it, each scaled to it as the fourth power (or within about 20% and as the square, for the pure crystal's). So near a sharp resonance it can be far from the rate at that very frequency. Mass and bonds interfere, so their separate parts don't add up to the whole. A resonance here is a frequency at which one scattering channel's phase shift rises through an odd multiple of π/2, where that channel scatters as strongly as it can. It may be sharp or very broad, and is counted only if the shift goes on by at least 0.1π before it falls back. The shifts are found with the crystal's spectrum smoothed over about 0.2% of its highest frequency, so a resonance that needs a sharper feature of that spectrum, such as a flat band's edge, isn't counted. In 200 tests on coarser grids of frequencies and wavevectors, 96% gave the same result within 3%. In the others the lowest resonance moved by up to 60%, or was found on only one grid.", "The pure crystal was relaxed in each method, at 0 K and with no thermal expansion. HSE06's was relaxed in r²SCAN with the hybrid's change in the forces and stress added, as found in a supercell of 64 atoms.", "Its harmonic force constants come from moving each atom by ±0.02 Å, in r²SCAN in a supercell of 216 atoms. HSE06's and PBEsol's are those, plus the method's own difference from r²SCAN in 64 atoms. Each supercell has one k-point, away from Γ, and a cutoff of 420 eV. The host's Ga has its d shell in the PAW core. The dipoles' long-range part has VASP's Born charges in PBEsol, and the electronic permittivity in r²SCAN from our DFT code. It's multiplied by 1.02 in HSE06 and 0.89 in PBEsol, as fitted to their distant force constants.", "Its third- and fourth-order constants were fitted to the forces in small, randomly shaken supercells, in r²SCAN and in PBEsol. HSE06 has no fit of its own. It takes r²SCAN's, with the third order multiplied by 1.01, the ratio of the two methods' cubic forces in one shaken supercell.", "The conductivity is the lattice's alone, with three-phonon, four-phonon and natural isotope scattering, and is a mean over directions unless one is named. Relaxation times were summed over a mesh of 29,791 wavevectors, except in the three lowest branches, which our own script summed over 6,000 distinct ones that crowd towards Γ. There the three- and four-phonon rates are interpolated, with the three-phonon ones near Γ calculated on meshes two and four times as fine. For longer waves than were calculated, both are taken to fall as the square of the frequency. What the full solution of the Boltzmann equation adds to the relaxation times' result was taken from a mesh of 9,261 wavevectors, and the tunnelling between branches was added."], "known_error": "This method missed our pass mark against measurements at 300 K. For 11 impurities that give few free carriers, r²SCAN's added thermal resistivity is typically off by a factor of 1.6, either way, where the mark was 1.5. The worst three are off by 2.5 to 3, and the conductivity itself typically by 22%. Of 21 pairs of their samples that differ clearly, 15 are in the right order. A twelfth impurity gave no result. No interstitial is in that check. It's much worse for dopants that give free carriers. For five in Si, 3C-SiC and GaN, the measured added resistivity is typically four times r²SCAN's, and can be far more, probably because the carriers' own scattering is left out. So these values aren't those of a crystal with that many free carriers. The change in the force constants is cut off beyond the nearest atoms, in every method alike. Against r²SCAN's own forces for a frozen sound wave, on ten dopants, that put the bonds' part of the scattering off by about 10% in the middle of the acoustic band, and by a typical factor of 1.5 (2.7 at worst) at the lowest frequencies tested, either way. Against published calculations of 12 defects, r²SCAN's added resistivity is within 40% for nine. For three shallow dopants it's about two to four times smaller than theirs, which we haven't explained."}, "results": {"r²SCAN": {"mean_conductivity_at_300_K_without_free_carriers_W_per_m_K": {"pure": 103, "1e17 per cm³": 101, "1e18 per cm³": 89.1, "1e19 per cm³": 56.3, "1e20 per cm³": 26.6, "1e21 per cm³": 10.3}, "defects_per_cm3_that_lower_it_by": {"a tenth": 6.9e+17, "half": 1.4e+19}, "with_1e20_defects_per_cm3": {"fall_at_300_K_percent": 74, "added_thermal_resistivity_at_300_K_m_K_per_kW": 28, "conductivity_at_300_K_with_part_of_the_scattering_W_per_m_K": {"the change of the bonds alone, as if the guest had no mass": 28.1}, "other_conductivities_W_per_m_K": {"at 200 K": {"pure": 173, "with_defects": 37.2}, "at 400 K": {"pure": 71.1, "with_defects": 21.2}, "at 600 K": {"pure": 42.1, "with_defects": 15.6}, "with boundaries that limit free paths to 20 nm, at 300 K": {"pure": 8.03, "with_defects": 5.28}, "with boundaries that limit free paths to 100 nm, at 300 K": {"pure": 22.3, "with_defects": 9.54}, "with boundaries that limit free paths to 1000 nm, at 300 K": {"pure": 58.9, "with_defects": 14.9}}, "below_which_half_of_the_heat_is_carried_by_relaxation_times_at_300_K": {"frequency_THz": {"pure": 2.1}, "free_path_nm": {"pure": 770}}, "mean_scattering_rates_of_phonons_at_300_K_per_ns": {"0.5 THz": {"by_the_defects": 0.088, "by_their_bonds_alone": 0.076, "in_the_pure_crystal": 0.77}, "1 THz": {"by_the_defects": 2.1, "by_their_bonds_alone": 1.8, "in_the_pure_crystal": 5.0}, "1.5 THz": {"by_the_defects": 29, "by_their_bonds_alone": 26, "in_the_pure_crystal": 3.6}, "2 THz": {"by_the_defects": 170, "by_their_bonds_alone": 140, "in_the_pure_crystal": 3.9}, "3 THz": {"by_the_defects": 120, "by_their_bonds_alone": 94, "in_the_pure_crystal": 28}, "4 THz": {"by_the_defects": 82, "by_their_bonds_alone": 70, "in_the_pure_crystal": 160}}}, "lowest_resonance": {"frequency_THz": 1.9}, "the_guest's_neighbours": [{"to": "1 Ga", "distance_Å": 2.43, "stretching_constant_eV_per_Å2": 6.8}, {"to": "2 Ga", "distance_Å": 2.45, "stretching_constant_eV_per_Å2": 6.3}, {"to": "1 Ga", "distance_Å": 2.48, "stretching_constant_eV_per_Å2": 5.4}], "principal_stiffnesses_against_moving_that_atom_alone_eV_per_Å2": {"As": [10.6, 12.4, 12.8]}}, "HSE06": {"mean_conductivity_at_300_K_without_free_carriers_W_per_m_K": {"pure": 113, "1e17 per cm³": 111, "1e18 per cm³": 98.5, "1e19 per cm³": 62.4, "1e20 per cm³": 29.2, "1e21 per cm³": 11.5}, "defects_per_cm3_that_lower_it_by": {"a tenth": 7.2e+17, "half": 1.4e+19}, "with_1e20_defects_per_cm3": {"fall_at_300_K_percent": 74, "added_thermal_resistivity_at_300_K_m_K_per_kW": 25, "conductivity_at_300_K_with_part_of_the_scattering_W_per_m_K": {"the change of the bonds alone, as if the guest had no mass": 30.9}, "other_conductivities_W_per_m_K": {"at 200 K": {"pure": 189, "with_defects": 41.0}, "at 400 K": {"pure": 78.3, "with_defects": 23.4}, "at 600 K": {"pure": 46.7, "with_defects": 17.2}, "with boundaries that limit free paths to 20 nm, at 300 K": {"pure": 8.41, "with_defects": 5.52}, "with boundaries that limit free paths to 100 nm, at 300 K": {"pure": 23.6, "with_defects": 10.1}, "with boundaries that limit free paths to 1000 nm, at 300 K": {"pure": 63.2, "with_defects": 16.1}}, "below_which_half_of_the_heat_is_carried_by_relaxation_times_at_300_K": {"frequency_THz": {"pure": 2.1}, "free_path_nm": {"pure": 840}}, "mean_scattering_rates_of_phonons_at_300_K_per_ns": {"0.5 THz": {"by_the_defects": 0.073, "by_their_bonds_alone": 0.061, "in_the_pure_crystal": 0.75}, "1 THz": {"by_the_defects": 1.7, "by_their_bonds_alone": 1.4, "in_the_pure_crystal": 4.4}, "1.5 THz": {"by_the_defects": 20, "by_their_bonds_alone": 17, "in_the_pure_crystal": 3.4}, "2 THz": {"by_the_defects": 150, "by_their_bonds_alone": 120, "in_the_pure_crystal": 3.5}, "3 THz": {"by_the_defects": 120, "by_their_bonds_alone": 94, "in_the_pure_crystal": 24}, "4 THz": {"by_the_defects": 79, "by_their_bonds_alone": 68, "in_the_pure_crystal": 120}}}, "lowest_resonance": {"frequency_THz": 2.0}, "the_guest's_neighbours": [{"to": "1 Ga", "distance_Å": 2.42, "stretching_constant_eV_per_Å2": 7.2}, {"to": "2 Ga", "distance_Å": 2.44, "stretching_constant_eV_per_Å2": 6.7}, {"to": "1 Ga", "distance_Å": 2.47, "stretching_constant_eV_per_Å2": 5.6}], "principal_stiffnesses_against_moving_that_atom_alone_eV_per_Å2": {"As": [11.1, 12.9, 13.3]}}, "PBEsol": {"mean_conductivity_at_300_K_without_free_carriers_W_per_m_K": {"pure": 98.3, "1e17 per cm³": 96.8, "1e18 per cm³": 86.5, "1e19 per cm³": 56.4, "1e20 per cm³": 26.8, "1e21 per cm³": 10.9}, "defects_per_cm3_that_lower_it_by": {"a tenth": 7.9e+17, "half": 1.6e+19}, "with_1e20_defects_per_cm3": {"fall_at_300_K_percent": 73, "added_thermal_resistivity_at_300_K_m_K_per_kW": 27, "conductivity_at_300_K_with_part_of_the_scattering_W_per_m_K": {"the change of the bonds alone, as if the guest had no mass": 28.4}, "other_conductivities_W_per_m_K": {"at 200 K": {"pure": 168, "with_defects": 37.7}, "at 400 K": {"pure": 66.4, "with_defects": 21.4}, "at 600 K": {"pure": 38.3, "with_defects": 15.6}, "with boundaries that limit free paths to 20 nm, at 300 K": {"pure": 8.13, "with_defects": 5.29}, "with boundaries that limit free paths to 100 nm, at 300 K": {"pure": 22.0, "with_defects": 9.41}, "with boundaries that limit free paths to 1000 nm, at 300 K": {"pure": 56.3, "with_defects": 14.7}}, "below_which_half_of_the_heat_is_carried_by_relaxation_times_at_300_K": {"frequency_THz": {"pure": 2.0}, "free_path_nm": {"pure": 760}}, "mean_scattering_rates_of_phonons_at_300_K_per_ns": {"0.5 THz": {"by_the_defects": 0.1, "by_their_bonds_alone": 0.087, "in_the_pure_crystal": 0.88}, "1 THz": {"by_the_defects": 2.6, "by_their_bonds_alone": 2.2, "in_the_pure_crystal": 3.4}, "1.5 THz": {"by_the_defects": 41, "by_their_bonds_alone": 34, "in_the_pure_crystal": 3.5}, "2 THz": {"by_the_defects": 190, "by_their_bonds_alone": 130, "in_the_pure_crystal": 5.6}, "3 THz": {"by_the_defects": 96, "by_their_bonds_alone": 86, "in_the_pure_crystal": 32}, "4 THz": {"by_the_defects": 87, "by_their_bonds_alone": 77, "in_the_pure_crystal": 110}}}, "lowest_resonance": {"frequency_THz": 1.9}, "the_guest's_neighbours": [{"to": "3 Ga", "distance_Å": 2.44, "stretching_constant_eV_per_Å2": 6.6}, {"to": "1 Ga", "distance_Å": 2.48, "stretching_constant_eV_per_Å2": 5.5}, {"to": "1 P", "distance_Å": 3.13, "stretching_constant_eV_per_Å2": 0.8}], "principal_stiffnesses_against_moving_that_atom_alone_eV_per_Å2": {"As": [9.9, 11.9, 12.3]}}}, "agreement": "At 300 K, 1e20 of these defects per cm³ lower the mean conductivity by 74% in r²SCAN, 74% in HSE06 and 73% in PBEsol. So the methods agree closely on the added resistivity, whose largest value is 1.10 times the smallest. The lowest resonance is at 1.9 THz in r²SCAN, 2.0 THz in HSE06 and 1.9 THz in PBEsol.", "structure": {"host": {"cell_in_Å": {"r²SCAN": {"a": 5.467}, "HSE06": {"a": 5.463}, "PBEsol": {"a": 5.474}}, "sites_in_r²SCAN": [["Ga", "4a", 0.0, 0.0, 0.0], ["P", "4c", 0.25, 0.25, 0.25]], "starting_structure": "a measured one from the Crystallography Open Database"}, "the_guest's_place_in_r²SCAN_as_fractions_of_the_cell": [0.264, 0.763, 0.739], "nearby_atoms_in_r²SCAN_in_Å_from_the_guest_with_x_along_a_and_y_in_the_plane_of_a_and_b": [["As", 0.0, 0.0, 0.0], ["Ga", -1.44, -1.44, -1.32], ["Ga", -1.42, 1.36, 1.45], ["Ga", 1.35, -1.43, 1.45], ["Ga", 1.29, 1.26, -1.7], ["P", 2.15, 2.23, 0.99], ["P", 2.67, -2.81, 0.06], ["P", -2.82, 2.67, 0.06], ["P", -0.16, 2.71, -2.79], ["P", -2.82, -0.08, -2.69], ["P", -0.09, -2.83, -2.7], ["P", 2.67, -0.22, -2.87], ["P", -2.8, -0.05, 2.78], ["P", -0.07, -2.8, 2.79], ["P", 3.17, 2.21, -0.85], ["P", -2.82, -2.81, 0.05], ["P", -0.17, 2.71, 2.94], ["P", 2.67, -0.22, 2.98]]}, "notes": {"on all the methods": ["These values are for this defect alone, spread at random, with no clusters or precipitates. The higher concentrations may be far more than the crystal can dissolve.", "A charged defect comes with free carriers or with other defects that balance its charge, and their own scattering is left out, as is any heat that carriers conduct. For a shallow dopant, the free carriers can scatter more than the dopant does.", "The charge's pull on the ions is included only within the supercell. In 16 tests in r²SCAN, carrying it on to 11 Å by Coulomb's law typically raised the added resistivity by about 10% (from −4 to +21%), so it's probably a little low here, unless other charges screen that pull. The rates at the lowest frequencies typically rose by half, and at most nearly threefold, while some others fell. In 56 more tests it moved the lowest resonance by over 10% in about a tenth, and at most by a factor of two.", "Spin–orbit coupling is left out.", "In r²SCAN, the added resistivity at 1e20 per cm³ changes by 0.27% without the finest mesh of wavevectors, by relaxation times, and by 1.1% if the second neighbours' own force constants come from the strain alone.", "In the small supercell, one k-point leaves a force of up to 0.35 eV/Å in r²SCAN on the structure that was relaxed with several. So the defect feels its periodic images strongly there, and the other methods' differences from r²SCAN are less sure.", "The pure crystal's own force constants and scattering rates were calculated once beforehand, in 113 core-hours, which the runs below leave out.", "VASP prints its BRMIX warning once in a charged cell's first, rough run, since that starts from neutral atoms' density. That one is harmless."]}, "run_times": ["r²SCAN relaxation in VASP, 3 runs (65 to 217 atoms): 96 to 1,319 s each on 32 vCPUs (Intel Xeon).", "r²SCAN relaxation in VASP (65 atoms): 52 s on 16 vCPUs (AMD EPYC).", "r²SCAN force constants in VASP, 2 runs (65 atoms): 1,319 to 1,928 s each on 16 vCPUs (AMD EPYC, Intel Xeon).", "the change in the force constants, and the supercell's stability, 8 runs: 1 to 3 s each on 4 vCPUs (AMD EPYC, Intel Xeon).", "r²SCAN force constants in VASP, 12 runs (217 atoms): 835 to 1,596 s each on 32 vCPUs (AMD EPYC, Intel Xeon).", "the change in the force constants, matched between the supercells, 3 runs: 2 s each on 4 vCPUs (Intel Xeon).", "the T-matrix, and the Boltzmann equation in phono3py, 3 runs: 363 to 435 s each on 16 vCPUs (AMD EPYC).", "the scattering's phase shifts, for any resonances, 3 runs: 95 to 97 s each on 16 vCPUs (AMD EPYC, Intel Xeon).", "HSE06 relaxation in VASP (65 atoms): 341 s on 16 vCPUs (Intel Xeon).", "HSE06 force constants in VASP, 3 runs (65 atoms): 1,763 to 3,064 s each on 16 vCPUs (Intel Xeon).", "PBEsol relaxation in VASP (65 atoms): 112 s on 16 vCPUs (Intel Xeon).", "PBEsol force constants in VASP (65 atoms): 1,102 s on 16 vCPUs (AMD EPYC)."]}